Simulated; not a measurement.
{"material": "amorphous Zr₅₄Y₂₆Mg₁₁Nb₉ oxide", "family": "amorphous high-κ oxides", "design": {"base": "Zr", "second": "Y", "second_percent": 26, "third": "Nb", "third_percent": 9, "fourth": "Mg", "fourth_percent": 11, "nitrogen": 0}, "nominal_atomic_percent": {"Mg": 3.92, "Nb": 3.21, "O": 64.35, "Y": 9.27, "Zr": 19.25}, "method": "One cell of this glass, which learned potentials quenched from the melt and DFT then relaxed. One cell's values scatter about the glass's. Springs kept the hot anions from pairing. So fast a quench leaves more disorder than a real glass has, and the composition may really crystallise or unmix. VASP then calculated the cells in r²SCAN+rVV10 at one k-point, without spin. A cell counts as relaxed if no force is over 0.15 eV/Å. A learned potential proposes how the ions follow a strain or a field, and directions in which it slides are pinned. That can leave one cell's modulus a fifth too high. The moduli are Voigt's averages, an upper bound. Neighbours are counted within 1.32 times the cation's usual distance to its three nearest anions, and their means are over the cations. The mean bond length averages each kind of bond's median. The formation energy is from the elements' crystals and molecules, whose runs had their own cutoff and k-meshes, with no correction. The electrons' responses are plain r²SCAN's. The spectrum is of independent electrons on a finer mesh, with the empty bands raised by HSE06's shift. Tauc's line is fitted where α is 30,000 to 200,000 per cm, and no gap is given where it ends well below the cells' lowest transitions. The index is at 633 nm, from ε∞ in a finite field, with that spectrum's dispersion.", "check_against_measurements": {"summary": "Against measurements on dense films and bulk glasses of oxides and oxynitrides, this method's mean error, and its root-mean-square error in a change, were: density 1% low and 5% (45 cases); Young's modulus 18% low and 21% (29 cases); index 1% high and 3% (34 cases); dielectric constant κ 3% low and 37% (76 cases); Tauc gap 13% low and 23% (31 cases, and 1 with no value). Over amorphous materials of all sorts, they were 1% high and 2% for 50 bond lengths, and 1% high and 13% for 53 coordination numbers. No formation energy or thermal conductivity was compared.", "properties": {"density": {"bar": "met", "least_change_taken_as_resolved": "12%"}, "Young's modulus": {"bar": "missed, with an error in a change of 21% (23% among films), against a bar of 11% and 64% for predicting no change", "least_change_taken_as_resolved": "26%"}, "refractive index": {"bar": "missed, with an error in a change of 4.1% among films, against a bar of 3.5% and 19% for predicting no change", "least_change_taken_as_resolved": "7%"}, "dielectric constant κ": {"bar": "missed, with an error in a change of 37% (45% among films), against a bar of 15% and 90% for predicting no change", "least_change_taken_as_resolved": "57%"}, "Tauc gap": {"bar": "missed, with an error in a change of 23%, against a bar of 9% and 39% for predicting no change", "least_change_taken_as_resolved": "26%"}, "mean bond length": {"bar": "missed, with an error in a change of 2.7% among films, against a bar of 2% and 22% for predicting no change", "least_change_taken_as_resolved": "4%"}, "mean coordination number": {"bar": "missed, with an error in a change of 13% (15% among films), against a bar of 10% and 69% for predicting no change", "least_change_taken_as_resolved": "17%"}}}, "known_limit": "In the comparison with measurements, five of nine films with much La or Zr had a calculated κ of 1.6 to 1.8 times the measured one, though two of LaLuO₃ had a third too little. So a rise in κ that comes from adding either may not be real.", "atoms_in_the_cell": {"Mg": 4, "Nb": 3, "O": 63, "Y": 9, "Zr": 19}, "density_g_per_cm3": 5.317, "youngs_modulus_gpa": 136.624, "mean_coordination": 6.486, "mean_bond_length_angstrom": 2.166, "formation_energy_ev_per_atom": -3.602, "static_dielectric_constant": 23.89, "refractive_index": 2.127, "tauc_gap_ev": 4.732, "bulk_modulus_gpa": 143.315, "shear_modulus_gpa": 50.937, "electronic_dielectric_constant": 4.367, "hse06_gap_between_levels_at_gamma_ev": 4.562, "failures": [], "structure_from_the_learned_potential": {"cubic_cell_side_angstrom": 10.713, "positions_angstrom": {"Mg": [[3.464, 9.62, 3.751], [9.562, 8.014, 6.98], [4.574, 5.31, 8.042], [2.916, 1.579, 4.369]], "Nb": [[2.435, 3.148, 7.333], [3.702, 8.401, 8.616], [9.597, 6.567, 9.984]], "O": [[10.182, 7.932, 8.81], [8.196, 0.281, 3.194], [9.084, 2.736, 10.622], [6.473, 0.329, 5.863], [5.192, 8.751, 7.343], [0.707, 0.201, 4.03], [4.152, 2.986, 3.893], [0.973, 4.946, 4.466], [3.593, 3.579, 1.292], [8.328, 2.725, 7.957], [2.947, 6.823, 7.857], [6.125, 6.635, 1.595], [1.13, 2.779, 0.807], [6.412, 0.576, 8.492], [1.165, 4.5, 7.288], [9.026, 5.383, 8.484], [6.214, 5.801, 3.927], [10.306, 7.718, 3.413], [3.641, 5.508, 4.025], [1.842, 0.45, 0.04], [0.105, 7.496, 0.495], [9.175, 4.658, 3.121], [7.807, 8.929, 7.372], [3.222, 4.155, 9.225], [6.63, 3.288, 5.878], [3.243, 0.759, 2.442], [9.376, 4.278, 5.857], [4.614, 9.028, 2.123], [2.43, 8.428, 10.11], [0.949, 5.32, 1.861], [3.481, 0.018, 5.393], [1.939, 9.39, 1.942], [6.271, 4.108, 0.748], [8.794, 0.01, 9.893], [1.45, 2.304, 8.743], [3.099, 6.531, 1.595], [4.639, 6.59, 9.65], [3.715, 4.432, 6.45], [3.998, 1.92, 7.644], [4.828, 9.331, 9.964], [1.585, 2.616, 3.328], [8.604, 5.439, 0.719], [7.717, 7.279, 9.861], [10.272, 10.336, 1.527], [5.921, 5.965, 6.569], [8.332, 6.612, 6.028], [2.567, 7.812, 3.994], [5.292, 8.378, 4.412], [2.889, 9.899, 7.849], [8.977, 1.486, 5.404], [9.986, 9.58, 5.807], [7.822, 8.666, 4.276], [6.768, 1.566, 0.962], [0.29, 7.039, 6.045], [1.607, 2.054, 5.959], [0.222, 5.042, 10.115], [9.895, 2.158, 2.372], [6.595, 3.22, 3.239], [10.684, 0.074, 8.024], [7.366, 9.61, 1.138], [6.335, 4.521, 8.756], [5.688, 0.675, 3.331], [4.35, 1.285, 0.139]], "Y": [[2.349, 6.005, 10.26], [10.514, 2.815, 4.602], [8.554, 0.406, 7.34], [10.245, 3.487, 8.648], [0.217, 9.743, 9.955], [1.258, 10.525, 6.341], [7.012, 9.398, 9.624], [6.865, 2.509, 9.621], [2.234, 6.219, 5.794]], "Zr": [[9.696, 9.669, 3.883], [6.673, 7.898, 5.96], [1.091, 0.927, 2.054], [6.553, 9.594, 2.92], [7.718, 4.717, 7.033], [4.839, 0.21, 7.059], [9.911, 5.991, 4.774], [7.174, 1.656, 4.564], [8.624, 0.824, 1.093], [2.744, 2.454, 10.368], [1.294, 7.553, 2.295], [6.338, 5.881, 10.376], [2.445, 4.339, 2.802], [10.141, 3.956, 1.264], [7.264, 4.958, 2.371], [4.598, 7.021, 2.969], [3.504, 10.04, 0.666], [5.195, 4.355, 4.963], [5.07, 2.166, 1.984]]}}, "structure_relaxed_by_dft": {"cubic_cell_side_angstrom": 10.696, "positions_angstrom": {"Mg": [[3.434, 9.61, 3.777], [9.561, 7.991, 6.975], [4.569, 5.275, 8.026], [2.911, 1.616, 4.304]], "Nb": [[2.419, 3.157, 7.295], [3.675, 8.308, 8.627], [9.589, 6.573, 9.978]], "O": [[10.221, 7.893, 8.783], [8.18, 0.305, 3.188], [9.031, 2.743, 10.605], [6.431, 0.322, 5.852], [5.182, 8.717, 7.346], [0.718, 0.237, 4.002], [4.113, 3.066, 3.817], [1.022, 4.981, 4.41], [3.498, 3.588, 1.216], [8.309, 2.697, 7.937], [2.988, 6.717, 7.841], [6.139, 6.626, 1.58], [1.067, 2.7, 0.673], [6.389, 0.556, 8.469], [1.14, 4.485, 7.271], [8.974, 5.356, 8.484], [6.29, 5.854, 3.937], [10.29, 7.722, 3.44], [3.709, 5.569, 4.074], [1.874, 0.407, 10.684], [0.005, 7.519, 0.555], [9.216, 4.664, 3.104], [7.809, 8.907, 7.378], [3.209, 4.134, 9.168], [6.575, 3.24, 5.92], [3.221, 0.777, 2.421], [9.355, 4.259, 5.823], [4.607, 9.034, 2.139], [2.427, 8.327, 10.125], [1.004, 5.307, 1.765], [3.474, 0.078, 5.386], [1.93, 9.367, 1.921], [6.199, 4.089, 0.81], [8.752, 0.016, 9.865], [1.411, 2.28, 8.678], [3.129, 6.513, 1.659], [4.666, 6.571, 9.656], [3.739, 4.349, 6.422], [3.887, 1.808, 7.803], [4.789, 9.334, 9.922], [1.567, 2.661, 3.233], [8.562, 5.39, 0.695], [7.717, 7.28, 9.858], [10.254, 10.326, 1.489], [5.907, 5.926, 6.549], [8.325, 6.606, 6.022], [2.523, 7.828, 4.022], [5.279, 8.406, 4.423], [2.819, 9.749, 7.786], [8.993, 1.448, 5.384], [10.021, 9.551, 5.818], [7.818, 8.706, 4.313], [6.762, 1.589, 0.98], [0.304, 7.006, 6.061], [1.619, 2.099, 5.88], [0.221, 5.06, 10.077], [9.865, 2.154, 2.361], [6.589, 3.271, 3.302], [10.655, 0.123, 8.034], [7.328, 9.601, 1.151], [6.31, 4.477, 8.751], [5.665, 0.744, 3.315], [4.378, 1.284, 0.139]], "Y": [[2.377, 5.893, 10.326], [10.493, 2.813, 4.553], [8.545, 0.399, 7.348], [10.215, 3.445, 8.664], [0.204, 9.721, 9.939], [1.255, 10.569, 6.345], [6.982, 9.372, 9.621], [6.822, 2.459, 9.589], [2.254, 6.232, 5.787]], "Zr": [[9.683, 9.682, 3.904], [6.665, 7.894, 5.964], [1.092, 0.929, 2.012], [6.535, 9.631, 2.946], [7.715, 4.69, 7.032], [4.792, 0.166, 7.081], [9.901, 5.988, 4.781], [7.155, 1.657, 4.589], [8.607, 0.845, 1.089], [2.754, 2.392, 10.264], [1.286, 7.539, 2.316], [6.37, 5.832, 10.358], [2.497, 4.395, 2.838], [10.15, 3.93, 1.245], [7.287, 4.961, 2.378], [4.65, 7.043, 2.963], [3.511, 10.019, 0.672], [5.245, 4.387, 4.941], [5.059, 2.241, 1.946]]}}, "run_times": ["melt and quench on the learned potential PET-MAD-S 1.6 (with VASP's single points, to correct its pressure), 6 runs (98 to 102 atoms): 4,869 to 6,818 s each on 4 vCPUs (AMD EPYC, Intel Xeon).", "r²SCAN+rVV10 relaxation in VASP, 6 runs (98 to 102 atoms): 230 to 1,681 s each on 16 vCPUs (AMD EPYC, Intel Xeon).", "r²SCAN response to a field in VASP, 4 runs (98 atoms): 1,162 to 2,359 s each on 16 vCPUs (AMD EPYC, Intel Xeon).", "r²SCAN+rVV10 force constants in VASP, 4 runs (98 atoms): 422 to 754 s each on 16 vCPUs (AMD EPYC, Intel Xeon).", "r²SCAN+rVV10 elastic constants in VASP, 6 runs (98 to 102 atoms): 835 to 1,465 s each on 16 vCPUs (AMD EPYC).", "HSE06 levels in VASP, 4 runs (98 atoms): 310 to 401 s each on 16 vCPUs (AMD EPYC).", "r²SCAN optical spectrum in VASP, 4 runs (98 atoms): 785 to 1,241 s each on 16 vCPUs (AMD EPYC)."]}